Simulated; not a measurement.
{"formula": "FeCo7", "space_group": "P4/mmm", "property": "magnetic ground state among collinear orders", "method": {"name": "r²SCAN", "program": "dft", "known_error": "On metals of V to Ni other than oxides and halides in our tests, it told rightly whether a magnet has a net moment or is an antiferromagnet in 82 of 96, made strong magnets' net moments 14% too large on average, and gave moments to 13 of 22 that have no magnetic order. Its competing phases and elements may have used any of our builds. Put on one zero, their energies agreed within 0.13 meV per atom in nine of ten, but about one magnetic run in fifty ended in another state."}, "notes": ["The moments are spins alone, and a site's is that within a sphere whose radius is about 0.4 of its atom's shortest bond.", "A label such as Co1 counts that element's sites, in the structure's order.", "Moments that are too large can reverse the polarisation's sign, as they do in iron.", "r²SCAN puts the magnetic metals Cr, Fe and Co too low in energy beside many of their compounds, so one that has been made can seem unstable, most of all where that element is among its competing phases.", "In our tests r²SCAN made most magnetic metals' net moments too large, a few by over half. A weak moment can be several times too large, and even a large one may not be real."], "caution": "Some of these results are doubtful; see the notes after them.", "values": {"magnetic_order": "ferromagnetic", "kind_of_order_is_decided_in_this_method": true, "net_moment_μB_per_formula_unit": 15.53, "magnetisation_T": 2.07, "site_moments_μB": {"Fe": 2.93, "Co1": 1.95, "Co2": 1.93, "Co3": 1.92}, "spin_polarisation_at_fermi_level_percent": -52, "list_of_orders": [{"order": "parallel spins", "energy_meV_per_magnetic_atom": 0}, {"order": "Co opposed to Fe (spins opposed in none of the Co3–Co3 pairs at 2.46 Å, none of the Co1–Co3 pairs at 2.48 Å, all of the Co2–Fe pairs at 2.49 Å and none of the Co1–Co2 pairs at 2.49 Å) (2.3 μB on Fe)", "energy_meV_per_magnetic_atom": 202}, {"order": "spins opposed in none of the Co3–Co3 pairs at 2.46 Å, none of the Co1–Co3 pairs at 2.48 Å, all of the Co2–Fe pairs at 2.49 Å and all of the Co1–Co2 pairs at 2.49 Å", "energy_meV_per_magnetic_atom": 221}, {"order": "spins opposed in all of the Co3–Co3 pairs at 2.46 Å, half of the Co1–Co3 pairs at 2.48 Å, none of the Co2–Fe pairs at 2.49 Å and none of the Co1–Co2 pairs at 2.49 Å", "energy_meV_per_magnetic_atom": 282}]}, "structure": {"cell": {"a": 4.978, "c": 3.536}, "sites": [["Fe", "1a", 0, 0, 0], ["Co", "1c", 0.5, 0.5, 0], ["Co", "2f", 0, 0.5, 0], ["Co", "4k", 0.2529, 0.2529, 0.5]], "relaxed_in": "r²SCAN", "starting_structure": "a calculated one from the Alexandria database"}, "ground_state": {"method": "r²SCAN", "program": "dft", "energy_above_hull_meV_per_atom": 45}, "notes_on_the_results": {"notes": ["By their coarse meshes of k-points, the list's energies can be several meV off.", "The polarisation is averaged over about 0.1 eV, and is negative since it favours the minority spin.", "This is the lowest state found from 25 collinear starts. The list's distances and energies, per Fe or Co atom, are from rougher runs with fewer k-points, on the structure relaxed from parallel spins. With the two compared states relaxed and with the full k-points, the best other state lies 201 meV per Fe or Co atom higher. The list leaves out further states, from +228 up."]}}